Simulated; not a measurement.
{"formula": "Pd3BiTe", "space_group": "P2/m", "property": "optical response and colour of a metal", "method": {"name": "r²SCAN", "program": "dft", "known_error": "In our tests on 21 metals, its reflectance near 633 nm missed the measured one by 4 percentage points in the median, but by 19 to 28 in copper, TiN and AuAl₂, and in an earlier test by 38 in VN."}, "notes": ["The spectrum is that of independent particles, without local fields or spin–orbit coupling. The free electrons' damping isn't calculated, but taken as 0.1 eV. The transitions between bands are smeared by 0.1 eV, and their lifetimes, which would smooth peaks and dips, are left out.", "A reflectance is a flat surface's at normal incidence, and the colour is that of its mirror reflection in daylight. They and ε are means over polarisations. The film is free-standing and has that mean ε, and the sunlight is AM1.5G. The sphere is far smaller than the wavelength, and a value for a range is a mean over photon energy.", "The lowest plasmon is taken as the first energy at which ε₁ rises through zero with an ε₂ under 2, or under 5 if that zero is sharp. The strongest peak of energy loss can lie far higher. Over 8 eV ε₁ often grazes zero, so the plasmon can be many eV wide, and another zero could have counted. Its energy hasn't been tested against measurement."], "values": {"unscreened_plasma_energy_of_free_electrons_eV": 4.05, "least_unscreened_plasma_energy_over_polarisations_eV": 3.55, "polarisation_of_plasmon_and_onset": "in the direction in which the crystal conducts best", "lowest_plasmon_eV": 13.04, "interband_onset_eV": null, "reflectance_percent": {"450 nm": 50, "550 nm": 54, "633 nm": 55, "650 nm": 55}, "permittivity_at_633_nm": {"ε1": -3.8, "ε2": 16}, "interband_ε2": {"0.5 eV": 82, "0.75 eV": 44, "1 eV": 29, "1.25 eV": 24, "1.5 eV": 16, "2 eV": 15, "3 eV": 8.2, "5 eV": 5.9}, "plasmonic_quality_−ε1/ε2_at_633_nm": 0.24, "colour_CIELAB": {"L*": 78, "a*": 0, "b*": 4, "C*": 4}, "sunlight_absorbed_by_an_opaque_piece_percent": 39, "daylight_through_a_10_nm_film_percent": 31, "width_of_hyperbolic_range_eV": 0.0, "absorption_of_a_small_sphere_in_water_um2_per_um3": {"400 to 700 nm": 23, "700 to 1350 nm": 6.4}, "mean_interband_ε2_from_800_to_2500_nm": 35}, "structure": {"cell": {"a": 5.862, "b": 5.739, "c": 6.546, "beta": 97.68}, "sites": [["Pd", "2i", 0, 0.2512, 0], ["Pd", "2j", 0.5, 0.2574, 0], ["Pd", "2m", 0.3001, 0, 0.3121], ["Bi", "2m", 0.2166, 0, 0.7146], ["Te", "2n", 0.2864, 0.5, 0.2791]], "relaxed_in": "r²SCAN", "starting_structure": "a calculated one from the Alexandria database"}, "ground_state": {"method": "r²SCAN", "program": "dft", "energy_above_hull_meV_per_atom": 91, "magnetic_order": "none"}, "notes_on_the_results": {"notes": ["The free electrons' plasma energy is 4.05 eV (4.6 perpendicular to the bc plane, 3.9 along b and 3.5 along c). The plasmon is given for light polarised in the direction in which the crystal conducts best. That polarisation's ε₁ first rises through zero at 6.54 eV, but with an ε₂ of 3.8 that is too damped to count as a plasmon. With such a loss a zero counts only if its width is under a fifth of its energy, and this one's width is 3.68 eV. The lowest zero that is sharp, or has little loss, is the plasmon at 13.04 eV.", "For light polarised in the direction in which the crystal conducts best, the ε₂ of the transitions between bands is already over 1 at 0.3 eV, the lowest energy that is looked at, so no onset is given. A clear window, in which it stays under 1 just above the plasmon, is looked for only where the plasmon lies under 5 eV.", "At 633 nm, depending on the polarisation, the reflectance runs from 52 to 58%, a contrast of 6 points.", "The absorption of a small sphere of it in water has no strong, clear peak between 0.5 and 5 eV, but rises to 71 μm² per μm³ by 5 eV. The sphere's plasmon needs ε₁ near −3.5 and a small ε₂.", "From 5.76 eV to 7.28 eV, ε₁ is negative for one polarisation and positive for another, and that is the widest of several such stretches. But to count as hyperbolic it has to be larger in size than ε₂ in both, and no such range is 0.05 eV wide. Within that stretch it comes nearest at 6.72 eV, where ε is −0.52 + 3.4i along c and 0.56 + 3.8i along b."]}, "run_times": {"this_property": ["r²SCAN single point with independent-particle optics (10 atoms, 280 k-points, 140-point k-mesh for the optics, 179 bands, k·p interpolation between the k-points): 49 s on 16 vCPUs (Intel Xeon)."]}}